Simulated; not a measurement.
{"formula": "FeNiPt", "space_group": "Cm", "property": "orbital make-up of the electronic states", "method": {"name": "r²SCAN, with Löwdin's projections of the states", "program": "our DFT code", "known_error": "In our tests on 61 crystals, our DFT code and VASP agreed within 0.05 eV on a centre and 1 point on a share nine times in ten, but another choice of orbitals often changes a share by 10 to 60% of itself, and typically moves a centre by 0.1 eV, or by 0.3 for an early metal's d and 0.7 for a metal's p."}, "notes": ["Our DFT code projects the states on free atoms' orbitals, made orthogonal by Löwdin's method, and our own script averages over energy, so counts and shares are approximate.", "A shell's centre is the mean energy of the middle 80% of its filled states, over all its element's atoms, and its marks are the means around their 10% and 90% points. Its count includes its share of the bonds, so a formally empty shell has one too.", "Energies are from the Fermi level, and states are counted down to −12 eV. A shell may have gaps between its marks, so its centre is a mean and needn't be a level. Weight in a distant band can pull a mark far out, and the centre too.", "Densities of states are of both spins, and are converged to about 5%, except beside narrow peaks and in dips. Those at the Fermi level are averaged over about 0.1 eV, so beside a steep edge they take in its tail.", "The rest of the states lies in shells that aren't named, such as most elements' outer s, or in no orbital, as between the atoms. Most metals' empty p shells aren't projected on, so their neighbours' counts and shares take in part of that weight.", "These states are calculated without spin–orbit coupling, which would split Pt 5d.", "The remaining notes are on the crystal's structure and ground state.", "r²SCAN puts the magnetic metals Cr, Fe and Co too low in energy beside many of their compounds, so one that has been made can seem unstable, most of all where that element is among its competing phases.", "r²SCAN can give a metal moments that are too large, or that the real one lacks, and can choose the wrong order."], "values": {"filled_shells": {"Fe 3d": {"electrons_per_atom": 6.5, "centre_eV": -3.48, "lower_mark_eV": -5.6, "upper_mark_eV": -1.0}, "Ni 3d": {"electrons_per_atom": 8.8, "centre_eV": -2.1, "lower_mark_eV": -4.3, "upper_mark_eV": -0.8}, "Pt 5d": {"electrons_per_atom": 9.1, "centre_eV": -3.94, "lower_mark_eV": -6.0, "upper_mark_eV": -1.3}}, "states_at_the_fermi_level_per_eV_per_atom": 0.7, "mean_states_per_eV_per_atom_in_ranges_from_the_fermi_level": {"−1.5 to 0 eV": 1.24, "−0.3 to 0 eV": 0.59, "0 to 0.3 eV": 0.75, "0 to 1.5 eV": 0.82}, "shares_at_the_fermi_level_percent": {"Ni 3d": 36, "Fe 3d": 35, "Pt 5d": 14, "the rest": 16}, "states_at_the_fermi_level_per_eV_per_atom_of_its_element": {"Fe 3d": 0.73, "Ni 3d": 0.75, "Pt 5d": 0.29}}, "structure": {"cell": {"a": 8.249, "b": 3.75, "c": 5.249, "beta": 108.45}, "sites": [["Fe", "2a", 0, 0, 0], ["Fe", "2a", 0.3275, 0, 0.1832], ["Ni", "2a", 0.3334, 0, 0.6769], ["Ni", "2a", 0.6597, 0, 0.335], ["Pt", "2a", 0.6724, 0, 0.8501], ["Pt", "2a", 0.9905, 0, 0.4896]], "relaxed_in": "r²SCAN", "starting_structure": "a calculated one from the Alexandria database"}, "ground_state": {"method": "r²SCAN", "program": "our DFT code", "energy_above_hull_meV_per_atom": 65, "magnetic_order": "ferromagnetic"}, "notes_on_the_results": {"notes": ["Within 1.5 eV of the Fermi level the density of states, per eV and atom and averaged over about 0.1 eV, is highest (2.44) at the lower end of that range. Within 1.5 eV of the Fermi level it is lowest (0.56) at −0.15 eV."]}, "run_times": {"this_property": ["Our DFT code, r²SCAN single point with density of states (6 atoms, 847 k-points, 4,693-point k-mesh for the density of states, spin-polarised): 74 s on 16 vCPUs (AMD EPYC)."]}}